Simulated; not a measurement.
{"formula": "Ag5Zn4Ga2", "space_group": "C2/m", "property": "Bader charges", "method": {"name": "r²SCAN, with Bader's analysis of the density", "program": "our DFT code", "known_error": "In our tests on over 100 crystals, our DFT code's and VASP's mean charges of an element differed by 0.01 e in the median, and by about 0.3 e at most, in perchlorates, where our DFT code's match a calculation with all the electrons."}, "notes": ["Sites are numbered by element in the order of the structure's list, and are given only where an element's atoms differ by 0.05 e or more.", "A Bader charge is not an oxidation state: in a salt it's usually smaller, and in an alloy it also counts how the atoms share the space.", "Our own script averages the atoms' charges, and gives any maximum of the density on a bond between two like atoms of a non-metal or metalloid to those atoms.", "Electrons between the atoms, as in an electride, count as an atom's unless the density has a maximum there."], "structure": {"cell": {"a": 9.033, "b": 4.044, "c": 9.868, "beta": 103.78}, "sites": [["Ag", "2a", 0, 0, 0], ["Ag", "4i", 0.2795, 0, 0.9015], ["Ag", "4i", 0.3647, 0, 0.5524], ["Zn", "4i", 0.178, 0, 0.2716], ["Zn", "4i", 0.445, 0, 0.18], ["Ga", "4i", 0.0895, 0, 0.6397]], "relaxed_in": "r²SCAN", "starting_structure": "a calculated one from the Alexandria database"}, "values": {"mean_charges_e": {"Ag": -0.2, "Zn": 0.22, "Ga": 0.06}, "charges_of_unlike_sites_e": {"Ag1": -0.16, "Ag2": -0.19, "Ag3": -0.23}, "mean_basin_volumes_Å3": {"Ag": 17.6, "Zn": 13.8, "Ga": 16.0}}, "ground_state": {"method": "r²SCAN", "program": "our DFT code", "energy_above_hull_meV_per_atom": 57, "magnetic_order": "none"}, "run_times": {"this_property": ["Our DFT code, r²SCAN single point with Bader charges (11 atoms, 540 k-points): 27 s on 16 vCPUs (Intel Xeon)."]}}